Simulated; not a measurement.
{"formula": "K2Pt(NO2)4Br2", "space_group": "P2_1/c", "property": "band gap under pressure", "method": {"name": "r²SCAN, from cells of slightly less and more volume with the shape and atoms relaxed, at 0 K", "program": "dft", "known_error": "In our tests of r²SCAN on nine mostly stiff crystals without moments, the gap's dE/d ln V was on average 1.0 eV from the measured one and its dE/dP 7 meV per GPa, though a soft crystal's error per GPa can be many times that."}, "notes": ["The slopes leave out spin–orbit coupling, which can change them.", "The remaining notes are on the crystal's structure and ground state.", "In our tests on compounds of Rh, Ir, Pd, Pt or Au with oxygen or a halogen, the gap in r²SCAN was typically 30 to 50% narrower than HSE06's, which may itself be too wide."], "caution": "Some of these results are doubtful; see the notes after them.", "structure": {"cell": {"a": 7.34, "b": 9.383, "c": 9.502, "beta": 118.53}, "sites": [["K", "4e", 0.322, 0.0365, 0.654], ["Pt", "2a", 0, 0, 0], ["N", "4e", 0.1161, 0.0332, 0.2466], ["N", "4e", 0.1517, 0.6965, 0.5339], ["Br", "4e", 0.2996, 0.1275, 0.0055], ["O", "4e", 0.0045, 0.5737, 0.2071], ["O", "4e", 0.055, 0.7051, 0.9451], ["O", "4e", 0.3, 0.0131, 0.3392], ["O", "4e", 0.331, 0.7102, 0.64]], "relaxed_in": "r²SCAN", "starting_structure": "a calculated one from the Materials Cloud three-dimensional crystals database, as copied in the data set Massive Atomic Diversity"}, "values": {"gap_slope_with_pressure_meV_per_GPa": -25.5, "gap_slope_with_log_volume_eV": 0.47, "least_direct_gap_slope_with_log_volume_eV": -0.12, "hydrostatic_bulk_modulus_GPa": 18.5}, "ground_state": {"method": "r²SCAN", "program": "dft", "energy_above_hull_meV_per_atom": 21, "band_gap_eV": 2.2, "band_gap_with_spin_orbit_eV": 2.17, "magnetic_order": "none"}, "notes_on_the_results": {"notes": ["With 2% less and more volume (steps of 0.02 in ln V), and the shape and atoms relaxed, the pressure changes by +0.39 and −0.35 GPa, which is a bulk modulus of 18.5 GPa. Each 1% of volume changes a by 0.39%, b by 0.38% and c by 0.31%, and the angles too.", "The r²SCAN gap changes by −10 meV when squeezed and by +9 meV when stretched, so dE/d ln V is 0.47 eV and dE/dP is −25.5 meV per GPa.", "The least direct gap changes by +2 meV when squeezed and by −2 meV when stretched, so its dE/d ln V is −0.12 eV and its dE/dP is 6.5 meV per GPa.", "A slope of under 1 eV in the volume is within the method's error, so even its sign is unsure."]}, "run_times": {"this_property": ["r²SCAN relaxation in a fixed cell, 7 runs (34 atoms, 72 k-points): from 22 s (3 steps) to 50 s (6 steps) on 16 vCPUs (AMD EPYC), summing to 4.3 min.", "r²SCAN single point with band energies, 3 runs (34 atoms, 20 k-points): from 26 s (bands at 48 k-points) to 28 s (bands at 57 k-points) on 16 vCPUs (AMD EPYC), summing to 80 s.", "Together these used 91 vCPU-minutes."]}}